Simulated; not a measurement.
{"formula": "Sn6SbTe3S2", "space_group": "C2/m", "property": "Mössbauer parameters", "of": {"nucleus": "121Sb"}, "method": {"name": "r²SCAN+rVV10", "program": "dft", "known_error": "In our tests its isomer shifts missed 16 measured ones by 0.5 mm/s on average, and its quadrupole couplings missed 83 measured ones of various elements, three of them Sb's, by 10% in the median."}, "notes": ["The parameters are for atoms at rest. Velocities are for the γ ray of 37.13 keV. The coupling is eQVzz, for the ground level's tabulated quadrupole moment Q of −543 mb (Stone, IAEA, INDC(NDS)-0833, 2021).", "The isomer shift is against InSb, from the density at the nucleus by a straight line that is fitted to the measured shifts of 16 sites. In our tests that line put InSb itself at +0.47 mm/s, and not at zero. How well it ranks similar crystals hasn't been tested.", "Spin–orbit coupling is left out, which can move the gradients at and beside Sn, Sb and Te. In our tests it moved some heavy elements' by next to nothing, and Bi's in Bi₂Se₃ by over half."], "caution": "Some of these results are doubtful; see the notes after them.", "structure": {"cell": {"a": 7.438, "b": 12.997, "c": 7.477, "beta": 109.55}, "sites": [["Sn", "4i", 0.262, 0, 0.7664], ["Sn", "8j", 0.2471, 0.1712, 0.2274], ["Sb", "2a", 0, 0, 0], ["Te", "2d", 0, 0.5, 0.5], ["Te", "4h", 0, 0.1597, 0.5], ["S", "4g", 0, 0.3257, 0]], "relaxed_in": "r²SCAN+rVV10", "starting_structure": "a calculated one from the Alexandria database"}, "values": {"sites": {"Sb": {"isomer_shift_mm_per_s": -0.6, "quadrupole_coupling_mm_per_s": 3.27, "Vzz_1e21_V_per_m2": -7.47, "asymmetry": 0.67, "Vzz_axis": "at 55° to its shortest bond (to Sn)"}}}, "ground_state": {"method": "r²SCAN+rVV10", "program": "dft", "energy_above_hull_meV_per_atom": 72, "magnetic_order": "none"}, "notes_on_the_results": {"notes": ["At Sb, a coarser mesh of k-points changes the quadrupole coupling by 0.41 mm/s.", "By Löwdin's projections, Sb's valence shell holds 1.61 s and 3.48 p electrons, of which the p orbital along the axis of Vzz holds 1.21 electrons, and the two across it 1.14 each on average. These counts move charge from anions to cations, so they compare only between sites with like neighbours, and to about 0.03 electron. In our tests an imbalance of under 0.2 electron followed the gradient poorly. In a few test crystals an s electron was worth about −19 mm/s of shift, and a p electron +1."]}, "run_times": {"this_property": ["r²SCAN+rVV10 single point with electric field gradients, 2 runs (12 atoms): 14 s (288 k-points) and 28 s (576 k-points) on 16 vCPUs (AMD EPYC).", "r²SCAN+rVV10 single point (12 atoms, 288 k-points): 23 s on 16 vCPUs (AMD EPYC).", "Together these used 17 vCPU-minutes."]}}